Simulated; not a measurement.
{"subject": "Diffusion of one Co adatom on two layers of pseudomorphic W on Ta(110)", "series": ["Adatoms on two layers of pseudomorphic W on Ta(110), in which the adatom changes", "Co adatoms on Ta(110), with a pseudomorphic cap beneath them, in which the cap changes"], "substrate": "The cell has Ta₄₈W₃₂ and one adatom, in 11.41 × 11.41 Å at 109°, and is 24.8 Å high. It was cut from the bcc crystal (a = 3.294 Å in r²SCAN+rVV10), with close-packed rows along x, and its lowest 32 atoms are held. The added element's arrangement is a chosen model, begun on the sites that continue the metal's own stacking, and wasn't compared with others, such as mixed, clustered or misfitted ones. The clean slab was relaxed in each semilocal method, also from one random shake, which found nothing lower by over 0.02 eV. No other reconstruction was tried, whatever the real face does.", "method": {"r²SCAN+rVV10": "Plane-wave PAW in the DFT code, with a cutoff of 510 eV (the middle of a smooth one), 3 × 3 k-points centred on Γ, Gaussian smearing of 0.15 eV extrapolated to zero, and a dipole correction. Spin is collinear, with a free moment. Each site and saddle is converged to 0.03 eV/Å on DFT's own forces, and each saddle's DFT curvature along its path is negative or nearly zero, unless a doubt says otherwise. Forces had an SCF tolerance of 1e-6 eV an atom, which is looser than the default. Each energy had the default, and the program's search for lower electronic states.", "PBEsol": "Converged in the same way at its own lattice constant (-0.4%), with a cutoff of 420 eV. Its points began at r²SCAN+rVV10's, and it had no search of its own for other sites or paths.", "RPBE": "Converged in the same way at its own lattice constant (+1.4%), with a cutoff of 420 eV. Its points began at r²SCAN+rVV10's, and it had no search of its own for other sites or paths.", "search": "The learned potential PET-OMat-S v1.0.0, corrected to this case's 10 r²SCAN+rVV10 points, proposed the structures. From 6 unlike places it found 1 site and traced 2 paths between sites, and 1 exchange with one surface atom, of which DFT followed the lowest if it came within about 0.6 eV of the hops. Every energy here is DFT's, but which sites a saddle joins, and the stability of each point in other directions, rest on that corrected potential. An exchange that DFT didn't follow can still end far below the adatom's lowest site.", "left_out": "The energies have no zero-point or thermal part, and no spin–orbit coupling. The cell is neutral, and the surface has no defects but those named."}, "known_errors": ["No measurement on a strained, capped, alloyed or partly covered metal was compared. Against 87 measured barriers on flat faces, mostly of metals, r²SCAN+rVV10's median error is 26% (0.08 eV), more often too high than too low, which misses our mark of 20%. Between cases that share an adatom or a substrate and differ by over 0.1 eV, it has the right order in 169 of 186 pairs, with a mean error of 47% of the mean difference. The measurements have errors too, and those of different laboratories sometimes differ severalfold. On the 67 that all three have, the median errors are 25% in r²SCAN+rVV10, 26% in PBEsol and 19% in RPBE.", "Against 26 measured adsorption energies of metal atoms, nearly all on metals, r²SCAN+rVV10's median error is 26% (0.53 eV; always guessing the measured median gives 15%), and it binds too strongly in 21. That misses our mark of 10%.", "A harder search from other starts, begun on another potential, was made for 24 random cases of this sort. It changed none of 31 barriers by over 0.03 eV, and 2 more had a value in only one of the searches. Rearranged structures are only met by chance, and it met one over 0.1 eV below the usual search's lowest in 1 of those cases. In one its lowest site was 1.6 eV (20%) higher.", "In 15 random cases on flat metals, two more layers with a finer k-mesh and more vacuum changed barriers by a mean of 0.01 eV (2% of their mean size) and at most 0.03 eV, and adsorption energies by a mean of 0.04 eV (1% or less of their mean size) and at most 0.14 eV. In 1 case the larger cell gave no barrier. In one more the two cells' lowest sites were unlike structures, 2.8 eV apart.", "In 11 random cases on flat metals, a wider cell changed barriers by a mean of 0.01 eV (3% of their mean size) and at most 0.07 eV, and adsorption energies by a mean of 0.04 eV (1% of their mean size) and at most 0.11 eV. In one more the two cells' lowest sites were unlike structures, 1.1 eV apart."], "meanings": "An adsorption energy is from the clean slab and the free atom, and is negative where the atom binds. A barrier for hopping is the highest saddle on the lowest route that was found from the adatom's lowest site to a copy of it, less that site's energy. A structure counts as rearranged, and not as a site, if an atom of the slab has left its place, or if the adatom lies over 2 Å below where it would touch the slab from above (by covalent radii).", "energies_eV": {"barrier for hopping, in the easiest direction": {"r²SCAN+rVV10": 0.594, "PBEsol": 0.584, "RPBE": 0.534}, "adsorption energy": {"r²SCAN+rVV10": -4.467, "PBEsol": -5.31, "RPBE": -4.098}}, "agreement_between_methods": ["The barrier for hopping spans 0.060 eV among these 3 methods, or 11% of their mean size.", "The adsorption energy spans 1.212 eV among these 3 methods, or 26% of their mean size.", "They agree on the sign of each energy that more than one of them gives."], "rates_per_second": {"about": "At 25, 100, 250 and 400 °C, for crossing one copy of that saddle from the site that its barrier counts from, by transition-state theory with no tunnelling or recrossing. Every method takes r²SCAN+rVV10's prefactors, which treat the adatom alone, on a held slab, as a quantum harmonic oscillator. The prefactors haven't been checked against measurements, and an error of 0.1 eV in a barrier changes a rate 49-fold at 25 °C and 5.6-fold at 400 °C.", "hopping, in the easiest direction": {"prefactor": "2.1e12, 2.1e12, 2.1e12, 2.1e12 (from vibrations of 1.5, 4.8 and 6.2 THz at the site, and 4.1 and 5.5 THz across the saddle)", "r²SCAN+rVV10": "1.9e2, 2.0e4, 3.9e6, 7.3e7", "PBEsol": "2.8e2, 2.7e4, 4.9e6, 8.7e7", "RPBE": "2.0e3, 1.3e5, 1.5e7, 2.1e8", "fastest_over_slowest": "10, 6.5, 3.8, 2.8"}}, "routes_in_r²SCAN+rVV10": {"barrier for hopping, in the easiest direction": "Routes of this height span the whole plane. On the corrected potential one of them has 1 move, of 2.9 Å, and advances by (-2.9, 0.0) Å."}, "sites_and_saddles_in_r²SCAN+rVV10": {"lowest site": {"place": "a long bridge (the lattice's own site)", "nearest_neighbours_A": "2 W at 2.40, 1 W at 2.82, 1 W at 2.83", "height_over_the_clean_slab's_outermost_atom_A": 1.69, "most_displaced_atom_of_the_slab": "W, by 0.06 Å", "adatom's_Bader_charge_e": -0.27, "adatom's_Hirshfeld_moment_muB": 1.94, "cell's_moment_muB": 1.92, "change_in_the_work_function_eV": -0.2, "atoms_around_the_adatom_A": "Co 0.00 0.00 0.00; W -0.99 -1.40 -1.69; W 0.99 1.40 -1.69; W 1.88 -1.33 -1.63; W -1.88 1.33 -1.63; W 0.00 0.00 -3.73"}, "saddle of the hop": {"energy_over_the_lowest_site_eV": 0.594, "place": "a short bridge", "nearest_neighbours_A": "2 W at 2.37", "height_over_the_clean_slab's_outermost_atom_A": 1.8, "most_displaced_atom_of_the_slab": "W, by 0.10 Å", "adatom's_Bader_charge_e": -0.22, "adatom's_Hirshfeld_moment_muB": 1.9, "cell's_moment_muB": 1.74, "change_in_the_work_function_eV": -0.26, "adatom's_rough_share_of_the_motion_along_the_path": 0.95, "atoms_around_the_adatom_A": "Co 0.00 0.00 0.00; W 0.50 -1.44 -1.81; W -0.50 1.44 -1.81; W -2.34 -1.33 -1.76; W 2.34 1.33 -1.76; W 3.33 -1.37 -1.79; W -3.33 1.37 -1.79; W -1.43 -0.01 -3.83; W 1.43 0.01 -3.83"}}, "clean_surface": {"work_function_eV": {"r²SCAN+rVV10": 4.76, "PBEsol": 4.71, "RPBE": 4.47}, "top_layer's_d_band_centre_from_the_Fermi_level_eV": {"r²SCAN+rVV10": {"W": 0.22}}}, "free_atom": {"moment_muB": {"r²SCAN+rVV10": 3.0, "PBEsol": 3.0, "RPBE": 3.0}}, "run_times": ["r²SCAN+rVV10 relaxation of a bulk metal in the DFT code (1 atoms): 12 s on 8 vCPUs (AMD EPYC).", "r²SCAN+rVV10 relaxation of a clean slab (80 atoms): 1,236 s on 16 vCPUs (AMD EPYC).", "search for sites and paths on the learned potential PET-OMat-S v1.0.0 (81 atoms): 128 s on 8 vCPUs (AMD EPYC).", "r²SCAN+rVV10 single points that steer the search in the DFT code, 3 runs (81 atoms): 20 to 38 s each on one H100.", "search for sites and paths on the learned potential PET-OMat-S v1.0.0, corrected to the DFT points so far, 3 runs (81 atoms): 120 to 175 s each on 8 vCPUs (AMD EPYC).", "r²SCAN+rVV10 points that settle a minimum, and its search for lower states, in the DFT code (81 atoms): 75 s on one H100.", "r²SCAN+rVV10 points that settle a saddle, and its search for lower states, in the DFT code (81 atoms): 161 s on one H100.", "r²SCAN+rVV10 single point of a clean slab, with the search for lower states, in the DFT code (80 atoms): 69 s on one H100.", "r²SCAN+rVV10 states of a free atom in the DFT code (1 atoms): 152 s on 8 vCPUs (AMD EPYC).", "r²SCAN+rVV10 single points for the adatom's vibrations in the DFT code, 2 runs (81 atoms): 84 to 102 s each on one H100.", "PBEsol relaxation of a bulk metal in the DFT code (1 atoms): 8 s on 8 vCPUs (AMD EPYC).", "PBEsol relaxation of a clean slab, 2 runs (80 atoms): 43 to 527 s each on 16 vCPUs (AMD EPYC).", "PBEsol single point of a clean slab, with the search for lower states, in the DFT code (80 atoms): 1,170 s on 16 vCPUs (Intel Xeon).", "PBEsol states of a free atom in the DFT code (1 atoms): 26 s on 8 vCPUs (AMD EPYC).", "PBEsol points that settle a minimum, and its search for lower states, in the DFT code (81 atoms): 42 s on one H100.", "PBEsol points that settle a saddle, and its search for lower states, in the DFT code (81 atoms): 50 s on one H100.", "RPBE relaxation of a bulk metal in the DFT code (1 atoms): 9 s on 8 vCPUs (AMD EPYC).", "RPBE relaxation of a clean slab, 2 runs (80 atoms): 52 to 631 s each on 16 vCPUs (AMD EPYC).", "RPBE single point of a clean slab, with the search for lower states, in the DFT code (80 atoms): 682 s on 16 vCPUs (AMD EPYC).", "RPBE states of a free atom in the DFT code (1 atoms): 30 s on 8 vCPUs (AMD EPYC).", "RPBE points that settle a minimum, and its search for lower states, in the DFT code (81 atoms): 56 s on one H100.", "RPBE points that settle a saddle, and its search for lower states, in the DFT code (81 atoms): 68 s on one H100."]}